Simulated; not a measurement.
{"formula": "Sr6YMn0.25Sc0.75(BO3)6", "space_group": "P-1", "property": "random alloy", "of": {"alloy": "Sr6YMn1-xScx(BO3)6", "x": 0.75}, "method": {"name": "r²SCAN+U (U = 1.7 eV on Mn) on a special quasirandom cell of 128 atoms, at 0 K and without the entropy of mixing; the gap is HSE06's without spin–orbit coupling, from that cell's highest filled level to its lowest empty one", "program": "The DFT code, and icet 4.0 for the arrangement", "known_error": "In our tests on 44 magnetic insulators of 3d metals, HSE06 missed the measured gap, mostly an edge of absorption, by 0.7 eV on average, and was usually too wide."}, "notes": ["The gap is that of one small arrangement, whose outermost levels may lie on a few atoms, so it can differ in a larger cell.", "In our tests two codes' mixing energies differed by up to 1.3 meV per atom, which here would be 0.22 eV in the interaction parameter.", "r²SCAN+U can choose the wrong magnetic order for an end member, or give one to a crystal that really has none.", "The cell holds a single Mn atom, so it shows an isolated impurity and no clusters.", "The distances are means over each shared site's 6 nearest atoms."], "values": {"band_gap_eV": 3.0, "mixing_energy_meV_per_atom": 0.4, "interaction_parameter_eV_per_shared_site": 0.074, "formation_energy_eV_per_atom": -3.235, "net_spin_moment_μB_per_atom": 0.03, "mean_sizes_of_spin_moments_in_atomic_spheres_μB": {"Mn": 3.41}, "density_g_per_cm3": 4.22, "volume_Å3_per_atom": 12.49, "volume_above_vegards_law_percent": 0.0, "mean_nearest_neighbour_distances_Å": {"Mn–O": 2.04, "Sc–O": 2.09}}, "structure": {"cell": {"a": 7.695, "b": 7.699, "c": 7.735, "alpha": 104.96, "beta": 105.22, "gamma": 105.13}, "sites": [["Sr", "2i", 0.1618, 0.264, 0.6496], ["Sr", "2i", 0.2654, 0.6484, 0.1609], ["Sr", "2i", 0.3511, 0.8374, 0.736], ["Y", "1a", 0, 0, 0], [{"Mn": 0.25, "Sc": 0.75}, "1h", 0.5, 0.5, 0.5], ["B", "2i", 0.0441, 0.377, 0.2963], ["B", "2i", 0.2961, 0.0437, 0.3779], ["B", "2i", 0.3781, 0.2966, 0.0412], ["O", "2i", 0.0147, 0.8159, 0.7256], ["O", "2i", 0.0718, 0.5506, 0.8062], ["O", "2i", 0.1845, 0.2743, 0.9835], ["O", "2i", 0.1945, 0.9279, 0.4508], ["O", "2i", 0.2226, 0.4981, 0.4325], ["O", "2i", 0.2745, 0.9846, 0.186], ["O", "2i", 0.4317, 0.2228, 0.4976], ["O", "2i", 0.4481, 0.1909, 0.9256], ["O", "2i", 0.5004, 0.5662, 0.783]], "relaxed_in": "r²SCAN+U", "starting_structure": "one between the relaxed Sr6YMn(BO3)6 and Sr6YSc(BO3)6, both begun in the structure of Sr6YMn(BO3)6, which is a calculated one from the Materials Cloud three-dimensional crystals database, as copied in the data set Massive Atomic Diversity"}, "ground_state": {"method": "r²SCAN+U", "program": "dft", "energy_above_hull_meV_per_atom": 0}, "notes_on_the_results": {"notes": ["The cell's spins were started in the ferromagnetic order that was found for Sr6YMn(BO3)6, with its ions' orbitals filled as in the end members. No other start was tried, so a lower state may exist, and a real alloy's spins may be disordered. The mixing energy is taken from each end member's own lowest state, which for Sr6YSc(BO3)6 has no moments.", "One atom has most of the cell's spin, so the net moment is an isolated impurity's, and tells of no order.", "The structure is the supercell's average, in Sr6YMn(BO3)6's symmetry, and the atoms lie up to 0.10 Å from its sites. A learned potential took the relaxation's first steps, and DFT finished it.", "The formation energy is relative to fcc Sr (ferromagnetic in r²SCAN, unlike the real metal; the moments lower that metal by about 8 meV per Sr atom), hcp Y (ferromagnetic in r²SCAN, unlike the real metal; the moments lower that metal by about 40 meV per Y atom), Mn's fitted energy, hcp Sc (ferromagnetic in r²SCAN, unlike the real metal; the moments lower that metal by about 40 meV per Sc atom), α-rhombohedral B and O₂'s fitted energy.", "The SrB₂O₄ on the hull lies 7 meV per atom below a measured form, which is in space group Pbcn (COD 2004652)."]}, "run_times": {"this_property": ["The learned potential PET-OMat, first guess at the structure, which DFT may not use (32 atoms): 10 s on 4 vCPUs (AMD EPYC).", "r²SCAN+U single point (32 atoms, 3×3×3 k-mesh, spin-polarised): 14 s on 16 vCPUs (AMD EPYC).", "r²SCAN+U search for the lowest filling of the orbitals, 3 runs (32 atoms, spin-polarised, light settings): from 22 s (8 k-points) to 4.3 min (2×2×2 k-mesh) on 4 vCPUs (AMD EPYC), summing to 5.0 min.", "r²SCAN+U single point, 24 runs (spin-polarised): from 10 s (32 atoms, 18 k-points, light settings) to 41 s (64 atoms, 24 k-points, light settings) on 16 vCPUs, summing to 7.8 min.", "r²SCAN+U relaxation, 6 runs (spin-polarised): from 48 s (32 atoms, 100 k-points, 2 steps) to 2.1 min (32 atoms, 54 k-points, 14 steps) on 16 vCPUs, summing to 7.1 min.", "r²SCAN+U single point with band energies, 3 runs (32 atoms, 120 k-points, spin-polarised): from 45 s (bands at 30 k-points) to 88 s (bands at 124 k-points) on 16 vCPUs (AMD EPYC), summing to 3.2 min.", "The learned potential PET-MAD, first guess at the structure, which DFT may not use (32 atoms): 20 s on 4 vCPUs (AMD EPYC).", "r²SCAN single point, 2 runs (32 atoms, 3×3×3 k-mesh, spin-polarised): 12 to 16 s each on 16 vCPUs (AMD EPYC).", "r²SCAN relaxation, 3 runs (32 atoms): from 11 s (18 k-points, 5 steps) to 24 s (120 k-points, 2 steps) on 16 vCPUs (AMD EPYC), summing to 52 s.", "r²SCAN single point with band energies, 3 runs (32 atoms, 120 k-points): from 25 s (bands at 17 k-points) to 47 s (bands at 129 k-points) on 16 vCPUs (AMD EPYC), summing to 1.8 min.", "The learned potential PET-OMat, relaxations of the shaken end members, with the choice of their supercell (128 atoms): 91 s on 4 vCPUs (AMD EPYC).", "icet and the learned potential PET-OMat, search for a special quasirandom structure, and its relaxation to start DFT from (128 atoms): 1.8 min on 4 vCPUs (AMD EPYC).", "r²SCAN+U relaxation, unconverged (128 atoms, 8 k-points, spin-polarised, 6 steps): 7.8 min on 16 vCPUs (AMD EPYC).", "r²SCAN+U relaxation (128 atoms, 8 k-points, spin-polarised, 7 steps): 3.7 min on 16 vCPUs (AMD EPYC).", "r²SCAN+U single point (128 atoms, 3×3×3 k-mesh, spin-polarised): 5.5 min on 16 vCPUs (AMD EPYC).", "r²SCAN+U single point with band energies, 2 runs (128 atoms, 3×3×3 k-mesh, spin-polarised): 12 min (bands at 46 k-points) and 12 min (bands at 55 k-points) on 16 vCPUs (AMD EPYC).", "HSE06 single point with band energies (128 atoms, 4 k-points, bands at 3 k-points, spin-polarised): 7.3 min on 32 vCPUs (AMD EPYC).", "Together these used 21 vCPU-hours.", "Its runs, timed or not, include those on its pure end members."]}}